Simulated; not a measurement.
{"formula": "Zr3Co2Ru", "space_group": "Cmmm", "property": "magnetic ground state among collinear orders", "method": {"name": "r²SCAN", "program": "dft", "known_error": "On metals of V to Ni other than oxides and halides in our tests, it told rightly whether a magnet has a net moment or is an antiferromagnet in 82 of 96, made strong magnets' net moments 14% too large on average, and gave moments to 13 of 22 that have no magnetic order. Its competing phases and elements may have used any of our builds. Put on one zero, their energies agreed within 0.13 meV per atom in nine of ten, but about one magnetic run in fifty ended in another state."}, "notes": ["The moments are spins alone, and a site's is that within a sphere whose radius is about 0.4 of its atom's shortest bond.", "A label such as Zr1 counts that element's sites, in the structure's order.", "The polarisation is averaged over about 0.1 eV.", "Moments that are too large can reverse the polarisation's sign, as they do in iron.", "r²SCAN puts the magnetic metals Cr, Fe and Co too low in energy beside many of their compounds, so one that has been made can seem unstable, most of all where that element is among its competing phases.", "In our tests r²SCAN made most magnetic metals' net moments too large, a few by over half. A weak moment can be several times too large, and even a large one may not be real."], "caution": "Some of these results are doubtful; see the notes after them.", "structure": {"cell": {"a": 4.573, "b": 13.736, "c": 3.215}, "sites": [["Zr", "2a", 0, 0, 0], ["Zr", "4i", 0, 0.3315, 0], ["Co", "4j", 0, 0.1661, 0.5], ["Ru", "2c", 0.5, 0, 0.5]], "relaxed_in": "r²SCAN", "starting_structure": "a calculated one from the Alexandria database"}, "values": {"magnetic_order": "ferromagnetic", "kind_of_order_is_decided_in_this_method": true, "net_moment_μB_per_formula_unit": 2.12, "magnetisation_T": 0.24, "site_moments_μB": {"Zr1": -0.12, "Zr2": -0.15, "Co": 1.52, "Ru": 0.15}, "spin_polarisation_at_fermi_level_percent": 53, "list_of_orders": [{"order": "parallel spins", "energy_meV_per_magnetic_atom": 0}, {"order": "spins opposed in half of the Co–Co pairs at 3.21 Å, none at 3.25 Å and 2/7 at 4.57 Å", "energy_meV_per_magnetic_atom": 29}, {"order": "spins opposed in none of the Co–Co pairs at 3.21 Å, none at 3.25 Å and 1/7 at 4.57 Å", "energy_meV_per_magnetic_atom": 40}, {"order": "spins opposed in none of the Co–Co pairs at 3.21 Å, half at 3.25 Å and 5/7 at 4.57 Å", "energy_meV_per_magnetic_atom": 51}, {"order": "spins opposed in all of the Co–Co pairs at 3.21 Å, none at 3.25 Å and 4/7 at 4.57 Å", "energy_meV_per_magnetic_atom": 69}]}, "ground_state": {"method": "r²SCAN", "program": "dft", "energy_above_hull_meV_per_atom": 8}, "notes_on_the_results": {"notes": ["By their coarse meshes of k-points, the list's energies can be several meV off.", "This is the lowest state found from 14 collinear starts. The list's distances and energies, per Co, are from rougher runs with fewer k-points, on the structure relaxed from parallel spins. With the two compared states relaxed and with the full k-points, the best other state of short period (spins opposed in none of the pairs at 3.21 Å, none at 3.25 Å and 1/7 at 4.57 Å) lies 36 meV per Co higher. An order that turns over less often, as with two layers up and two down, or unevenly, as with one spin in four, lies closer to parallel spins, at +23 meV per Co with the full k-points, but isn't counted as the best other state. The list leaves out further states, from +65 up."]}}